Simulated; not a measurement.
{"formula": "ZnIn2Te4", "space_group": "I-4", "property": "Seebeck coefficient against doping and temperature", "of": {"carriers": "electrons"}, "method": {"name": "Boltzmann equation at a constant relaxation time, on HSE06's bands with spin–orbit coupling, as our own script fitted them to its levels and r²SCAN's", "program": "The DFT code and BoltzTraP2 26.3.1"}, "notes": ["BoltzTraP2 interpolated the bands from 204 k-points that symmetry leaves distinct, and misses further points near the edges by about 1 meV.", "Each mass is that of one parabolic band with as many electrons and the same conductivity or Seebeck coefficient.", "The values without an axis are for grains of all orientations side by side.", "While one sign of carrier conducts, the coefficient depends on how the relaxation time changes with energy, and not on its length. The second set of values has scattering in proportion to the density of states, which in doped crystals missed measurements by more, nearly always falling short, and sometimes had the wrong sign.", "Doping only moves the Fermi level in the static crystal's bands, which is crude at 10²¹ per cm³. Phonon drag and polarons are left out, and whether the crystal can be so doped or so heated isn't calculated.", "The remaining notes are on the crystal's structure and ground state.", "The gap in r²SCAN+rVV10 is typically 20 to 30% too narrow, by our tests.", "With spin–orbit coupling a gap in r²SCAN+rVV10 is usually too narrow, so it needn't be nearer the real one than the gap without."], "caution": "Some of these results are doubtful; see the notes after them.", "values": {"net_doping_per_cm3": [1e+18, 1e+19, 1e+20, 1e+21], "seebeck_coefficient_microvolt_per_K": {"300 K": [-261, -129, -83, -41], "600 K": [-440, -269, -160, -79], "900 K": [-572, -382, -227, -111]}, "seebeck_coefficient_with_scattering_by_density_of_states_microvolt_per_K": {"300 K": [-190, -30, 10, -5], "600 K": [-297, -115, -4, -8], "900 K": [-391, -199, -47, -10]}, "seebeck_coefficient_by_axis_microvolt_per_K": {"a": {"300 K": [-262, -130, -86, -43], "600 K": [-445, -274, -167, -82], "900 K": [-580, -390, -234, -115]}, "c": {"300 K": [-258, -125, -70, -32], "600 K": [-424, -251, -138, -63], "900 K": [-542, -352, -197, -88]}}, "conductivity_over_relaxation_time_1e18_per_ohm_m_s": {"300 K": [0.18, 1.5, 9.7, 56], "600 K": [0.13, 1.2, 8.6, 54], "900 K": [0.089, 0.86, 7.3, 50]}, "conductivity_over_relaxation_time_by_axis_1e18_per_ohm_m_s": {"a": {"300 K": [0.2, 1.7, 11, 71], "600 K": [0.14, 1.3, 10, 68], "900 K": [0.1, 1.0, 8.8, 63]}, "c": {"300 K": [0.14, 1.1, 6.7, 27], "600 K": [0.092, 0.83, 5.6, 26], "900 K": [0.058, 0.56, 4.4, 24]}}, "undoped_seebeck_coefficient_microvolt_per_K": {"900 K": -311}, "undoped_seebeck_coefficient_with_scattering_by_density_of_states_microvolt_per_K": {"900 K": -679}, "undoped_seebeck_coefficient_by_axis_microvolt_per_K": {"a": {"900 K": -386}, "c": {"900 K": -95}}, "undoped_conductivity_over_relaxation_time_1e18_per_ohm_m_s": {"900 K": 0.00054}, "undoped_conductivity_over_relaxation_time_by_axis_1e18_per_ohm_m_s": {"a": {"900 K": 0.0006}, "c": {"900 K": 0.00042}}, "undoped_carriers_of_each_sign_per_cm3": {"900 K": 4000000000000000.0}, "fermi_level_above_the_conduction_band_bottom_eV": {"300 K": [0.0, 0.09, 0.23, 0.44], "600 K": [-0.1, 0.03, 0.19, 0.42], "900 K": [-0.25, -0.07, 0.13, 0.4]}, "conductivity_mass_in_electron_masses": {"300 K": [0.16, 0.19, 0.29, 0.5], "600 K": [0.22, 0.24, 0.33, 0.52], "900 K": [0.32, 0.33, 0.38, 0.56]}, "seebeck_mass_in_electron_masses": {"300 K": [0.16, 0.23, 0.62, 1.4], "600 K": [0.33, 0.4, 0.72, 1.4], "900 K": [0.61, 0.65, 0.87, 1.4]}, "highest_power_factor_over_relaxation_time_1e10_W_per_m_K2_s": {"300 K": 9.7, "600 K": 34, "900 K": 62}, "doping_at_that_power_factor_per_cm3": {"300 K": 7e+20, "600 K": 8e+20, "900 K": 9e+20}, "seebeck_coefficient_at_that_power_factor_microvolt_per_K": {"300 K": -48, "600 K": -86, "900 K": -118}, "with_a_coefficient_of_at_least_100_microvolt_per_K": {"highest_power_factor_over_relaxation_time_1e10_W_per_m_K2_s": {"300 K": 4.9, "600 K": 33}, "doping_at_that_power_factor_per_cm3": {"300 K": 4e+19, "600 K": 5e+20}, "seebeck_coefficient_at_that_power_factor_microvolt_per_K": {"300 K": -100, "600 K": -101}}, "gap_of_these_bands_eV": 1.45}, "structure": {"cell": {"a": 6.157, "c": 12.335}, "sites": [["Zn", "2a", 0, 0, 0], ["In", "2b", 0, 0, 0.5], ["In", "2c", 0, 0.5, 0.25], ["Te", "8g", 0.2134, 0.2648, 0.8676]], "relaxed_in": "r²SCAN+rVV10", "starting_structure": "a calculated one from the Materials Project"}, "ground_state": {"method": "r²SCAN+rVV10", "program": "dft", "energy_above_hull_meV_per_atom": 0, "magnetic_order": "none"}, "notes_on_the_results": {"notes": ["The bands are r²SCAN's, corrected by a fit to HSE06's own levels at 42 k-points. Near the edges the fit misses a point that is left out of it by about 2 meV, on average.", "The bands have a gap of 1.45 eV, against a gap of 1.13 eV in r²SCAN with spin–orbit coupling.", "Within 0.3 eV of their bottom, the conduction bands have minima at Γ (one valley), at the zone-boundary point k = (0.5, 0.5, 0) (2 valleys, 0.14 eV higher), at the zone-boundary point k = (0, 0, 1) (one valley, 0.24 eV higher) and at the zone-boundary point k = (0, 0, 1) (one valley, 0.27 eV higher). Here k is in the reciprocal axes of the conventional cell. Valleys with a barrier of under 15 meV between them count as one.", "The undoped values hang on the gap, and the coefficient above all on the assumption that electrons and holes have the same relaxation time. At 900 K they hold only for a perfect crystal, since a real one's defects can outnumber so few carriers. At 300 and 600 K the gap is too wide for the sums to give them.", "The highest power factor is sought among the dopings of 10¹⁷ to 10²¹ per cm³ that give the coefficient the carriers' own sign, and leave the Fermi level within 0.5 eV of the gap. At 300 and 600 K its coefficient is under 100 μV/K in size, so the carriers' own conduction of heat would leave a poor thermoelectric."], "on_the_method": {"known_error": "In our only tests with gaps over 1 eV in r²SCAN, on three oxides and TiCoSb, whose gaps reach 2.2 eV, it fell short of all 14 measured coefficients, typically by a third."}}, "run_times": {"this_property": ["r²SCAN single point, 2 runs (7 atoms): 5 s (36 k-points) and 62 s (200 k-points) on 4 vCPUs.", "r²SCAN single point with band energies, 2 runs (7 atoms, 36 k-points): 14 s (bands at 18 k-points) and 30 s (bands at 62 k-points) on 4 vCPUs.", "r²SCAN+SOC single point with band energies, 4 runs (7 atoms, 36 k-points): from 15 s (bands at 24 k-points) to 49 s (bands at 120 k-points) on 16 vCPUs (AMD EPYC), summing to 1.9 min.", "r²SCAN+SOC single point with band energies (7 atoms, 36 k-points, bands at 5 k-points): 25 s on 4 vCPUs (AMD EPYC).", "Gaussian-process model of a hybrid's correction to the bands, 3 runs: 1 s each on 4 vCPUs (Intel Xeon), summing to 3 s.", "HSE06+SOC single point with band energies, 2 runs (7 atoms, 16 k-points, light settings): 3.5 min (bands at 16 k-points) and 3.9 min (bands at 21 k-points) on 16 vCPUs (AMD EPYC).", "BoltzTraP2, band interpolation and Boltzmann transport (7 atoms, 14 bands, 204 irreducible k-points): 11 s on 4 vCPUs (Intel Xeon).", "BoltzTraP2, band interpolation and search for valleys (7 atoms, 14 bands, 204 irreducible k-points): 12 s on 4 vCPUs (Intel Xeon).", "Together these used 2.7 vCPU-hours."]}}